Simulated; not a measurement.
{"property": "capture of carriers at a defect's level", "host": "Hf₀.₅Zr₀.₅O₂ in hafnia's polar orthorhombic form, with Hf and Zr in alternate (001) planes", "formula": "HfZrO4", "space_group": "Pc", "defect": "C on a site of O next to C on a site of O", "symbol": "C_O–C_O", "level": "(-1/-2)", "lies_on": "site 1 of O's 4 kinds (1 Hf and 2 Zr at a mean 2.11 Å in the crystal) and site 4 of O's 4 kinds (2 Hf and 2 Zr at a mean 2.19 Å in the crystal)", "series": ["Capture at the levels of C_O–C_O in Hf₀.₅Zr₀.₅O₂ in hafnia's polar orthorhombic form, with Hf and Zr in alternate (001) planes", "Capture at the (-1/-2) level of C_O in Hf₀.₅Zr₀.₅O₂ in hafnia's polar orthorhombic form, with Hf and Zr in alternate (001) planes, alone and with a neighbouring defect"], "method": "Every value is calculated by DFT, and not measured, in our plane-wave PAW DFT code. Each is under its method's name: the screened hybrid HSE06; DD-r²SCAN, which is r²SCAN with a share of 1/ε∞ = 0.205 of unscreened exact exchange; the middle-range hybrid HISS; or plain r²SCAN, whose gap is too narrow. The cell has 144 sites, on r²SCAN's lattice, with one mean-value k-point and smooth cutoffs centred on 510 eV (HSE06 and HISS) and 540 eV (DD-r²SCAN and r²SCAN). Each charge's start came from a search of many sites, shapes and spins in r²SCAN and HSE06, on an earlier build. HSE06 relaxed those starts. To find two states that a downhill path joins, one charge's structure is then given the other charge and relaxed. Each method relaxed both states at those spins, and followed each along the line through the minima, with closed shells kept unpolarised. Lower electronic states were searched for at both minima's structures, and not at the other points. The points take a looser SCF tolerance than the default, which moved a test's energy by under 0.2 meV. Where the carrier leaves its orbital on the defect, the difference of the two curves is extended as a straight line. Levels have Kumagai and Oba's correction (Phys. Rev. B 89, 195205), and count from that method's own band edges. The ions beyond the cell are added, as a second vibration that a point charge displaces, to the relaxation energies, Huang–Rhys factors, light, barriers and cross-sections. Cross-sections follow Alkauskas, Yan and Van de Walle (Phys. Rev. B 90, 075202), on each method's anharmonic curves. All take HSE06's electron–phonon coupling with the bands within 26 meV of the edge, uncorrected for the cell's charge, and a point charge's Sommerfeld factor at HSE06's harmonic mean mass. That analysis is by our own code. There is no spin–orbit coupling, dispersion term, vibrational entropy or narrowing of the gap by vibrations.", "lab_check": {"result": "This kind missed most of the marks that were set before it was compared with measurements. Only its levels passed. The figures are HSE06's, mostly for Si, Ge and GaN, and no gate oxide or silicon nitride was checked.", "levels": "Passed in HSE06 and DD-r²SCAN, and missed in the other two. 55 of 57 were found, and missed by 0.13 eV on average (10% of the gap), and by up to 0.67. DD-r²SCAN's missed by 0.13, HISS's by 0.18 and r²SCAN's by 0.28. Differences within a host missed by 0.14 eV, which is 90% of their mean size, though those over 0.2 eV had the right sign in 93% of pairs. The only three in oxides (Ga₂O₃ and ZnO) were all about 0.4 eV too shallow (34 to 71% of their depth). HSE06's gaps of GaN and AlN are 8% too narrow, and the other hybrids' 5 to 16% too wide. Oxides' gaps may be further off.", "relaxation_energies": "Missed. 20 were too large by 0.17 eV on average (53% of the measured mean), as an offset and not a factor, and the other hybrids' were larger still. In GaN about 0.07 eV of that comes from how the measured ones are defined. Changes within a host were good to 28%, and those over 0.1 eV had the right sign in 96% of pairs. Ten phonon energies were 37% too low, largely as they leave out the ions beyond the cell.", "light": "Missed. All 16 energies were too low, by 0.45 eV on average (17%; DD-r²SCAN's missed by 12% and HISS's by 11%) and by up to 1.3 in ZnO, though changes over 0.2 eV within a host all had the right sign. Ten widths in GaN were within 11% on average, but their order was unreliable.", "cross_sections": "Missed badly. 30 of 44 got a value. The 16 that release under three times their relaxation energy were off by a median factor of 10, and by up to 10⁵. The other 14 were off by a median factor of about 6,000, and by up to 10¹⁰ or more, nearly all too low, as were all 7 at attractive centres.", "barriers": "Missed. The cross-sections' own had a value for only 11, which missed by 0.02 eV on average, or as much as their size. Of the 16 classical barriers on the curves, 8 were under 0.1 eV, and the rest were 0.12 to 2.3 eV. So a high barrier or a small cross-section here doesn't show that the real capture is slow."}, "known_error": "A random sample, of 69 levels of 25 defects, was repeated in HSE06 in a cell about twice as large, at one k-point. In gaps over 2 eV the levels moved by 0.3% of the gap on average, the relaxation energies by 1.5% of their mean and the barriers by 5% of theirs. In narrower gaps those were 1.3%, 7% and 27%, the last mostly in a few cases. Cross-sections typically moved under twofold, but at worst by over 10⁵ (in Ge). By the later, fuller set of those repeats, about one in nine distances between the minima, and one in seven Huang–Rhys factors, moved by 10% or more. Searching 26 crossings in all coordinates changed their barriers by about 20% of their mean, and lowered 5 by over 0.1 eV. In a small cell, VASP's HSE06 repeated 172 sums of the two relaxation energies to 0.3% of their mean in the wider gaps, and to 0.5% in the narrower. In one more it ended in another electronic state, and was 55% higher. A barrier that rests on an extended curve is rough. Searching 61 defects again, with three times the random moves, found a lower state at 7 of their 183 stable charges (4%).", "definitions": "Q is the mass-weighted distance along the straight line from the higher charge's minimum (x = 0) to the lower's (x = 1). A charge's relaxation energy is its energy at the other's structure above its own minimum. Its phonon energy is from the cell's curvature along Q about that minimum, and its Huang–Rhys factor counts the phonons in its relaxation. A barrier on the curves is the least classical energy at which the two states meet, with the carrier at its band's edge. Tunnelling or a crossing off the line can make a real activation energy far lower, and a repulsive centre's field adds to it. Marcus's is (released − λ)²/4λ, for the mean relaxation energy λ, where the two are within twofold. A capture is inverted if it releases more than the final charge's relaxation energy. Light's energies are vertical ones, between the level and that band's edge. They're given where they lie in the gap and both charges keep the carrier on the defect, and don't show that it glows. A width is at half height, for a Gaussian. It takes one vibration along the line for all those in the cell, and so is narrower than they would give wherever soft and stiff ones both take part. A cross-section is for direct capture by many phonons alone, into one final structure, and is the coefficient over √(3kT/m), with the density-of-states mass. It leaves out capture through excited or hydrogen-like states, other vibrations, Auger capture and light, so a real one can be far larger. The carrier is taken to be in its band, though many oxides trap holes by themselves. A host's atom between the sites, with an empty site beside it, has sometimes just swung aside by about 1 Å, with its bonds whole. A small v is a vacancy.", "notes_with_values_in_HSE06_unless_they_name_another_method": ["In this host HSE06 traps a hole with no defect, about 0.35 eV from its band's edge. So a defect binds one only by as much as its level is deeper than that.", "Some of these results are doubtful; see the notes after them."], "band_gap_eV": {"HSE06": 5.62, "DD-r²SCAN": 6.33, "HISS": 6.49, "r²SCAN": 4.47}, "level_above_valence_band_eV": {"HSE06": 3.96, "DD-r²SCAN": 4.4, "HISS": 4.69, "r²SCAN": 3.19}, "distance_between_the_minima_u½Å": {"HSE06": 2.33, "DD-r²SCAN": 2.31, "HISS": 2.34, "r²SCAN": 2.25}, "longest_move_of_an_atom_Å": {"HSE06": 0.15, "DD-r²SCAN": 0.15, "HISS": 0.15, "r²SCAN": 0.14}, "part_of_each_relaxation_energy_from_ions_beyond_the_cell_eV": 0.29, "states": [{"charge": -1, "net_spin_μB": 1, "structure_in_HSE06": "One C lies 0.64 Å from a 4-fold site of O, with 1 C at 1.44 Å, 2 Hf at 2.16 to 2.35 Å, 2 Zr at 2.16 to 2.41 Å and 3 O at 2.64 to 2.77 Å. One C lies 0.52 Å from a 3-fold site of O, with 1 C at 1.44 Å, 3 Zr at 2.20 to 2.94 Å, 1 Hf at 2.22 Å and 1 O at 2.66 Å. Those two atoms are 1.44 Å apart. Of the host's other atoms, these have drawn together: Zr–O from 3.23 to 2.68 Å.", "relaxation_energy_eV": {"HSE06": 0.91, "DD-r²SCAN": 0.93, "HISS": 0.97, "r²SCAN": 0.85}, "phonon_energy_meV": {"HSE06": 31, "DD-r²SCAN": 32, "HISS": 32, "r²SCAN": 30}, "Huang_Rhys_factor": {"HSE06": 24.0, "DD-r²SCAN": 24.0, "HISS": 25.0, "r²SCAN": 22.0}}, {"charge": -2, "net_spin_μB": 0, "structure_in_HSE06": "One C lies 0.55 Å from a 4-fold site of O, with 1 C at 1.51 Å, 2 Hf at 2.15 to 2.24 Å, 2 Zr at 2.15 to 2.29 Å and 3 O at 2.65 to 2.75 Å. One C lies 0.62 Å from a 3-fold site of O, with 1 C at 1.51 Å, 3 Zr at 2.15 to 2.74 Å, 1 Hf at 2.24 Å and 1 O at 2.62 Å. Those two atoms are 1.51 Å apart.", "relaxation_energy_eV": {"HSE06": 0.87, "DD-r²SCAN": 0.88, "HISS": 0.92, "r²SCAN": 0.8}, "phonon_energy_meV": {"HSE06": 31, "DD-r²SCAN": 31, "HISS": 32, "r²SCAN": 30}, "Huang_Rhys_factor": {"HSE06": 22.0, "DD-r²SCAN": 23.0, "HISS": 23.0, "r²SCAN": 21.0}}], "electron_capture": {"reaction": "C_O–C_O(-1) + e⁻ → C_O–C_O(-2)", "centre": "repulsive", "energy_released_eV": {"HSE06": 1.65, "DD-r²SCAN": 1.93, "HISS": 1.8, "r²SCAN": 1.28}, "barrier_on_the_curves_eV": {"r²SCAN": 0.08}, "Marcus's_barrier_eV": {"HSE06": 0.16, "DD-r²SCAN": 0.29, "HISS": 0.19, "r²SCAN": 0.06}, "emitted_light_eV": {"HSE06": 0.79, "DD-r²SCAN": 1.04, "HISS": 0.88, "r²SCAN": 0.47}, "its_width_at_0_K_eV": {"HSE06": 0.47, "DD-r²SCAN": 0.47, "HISS": 0.48}, "absorbed_light_that_frees_the_carrier_eV": {"HSE06": 2.57, "DD-r²SCAN": 2.86, "HISS": 2.78, "r²SCAN": 2.13}, "doubts_on_the_cross_section": "With the coupling at C_O–C_O(-1) instead, HSE06 gives 9.8e-21 cm².", "direct_multiphonon_cross_section_at_300_K_cm²": {"HSE06": 2.7e-19, "DD-r²SCAN": 1.3e-20, "HISS": 1.2e-19, "r²SCAN": 3.9e-18}, "its_range_among_the_hybrids_in_decades": 1.3, "in_HSE06": {"coupling_eV_per_u½Å": 0.0095, "coupling_taken_at": "C_O–C_O(-2)", "Sommerfeld_factor_at_300_K": 0.015, "coefficient_at_300_K_cm³_per_s": 2.3e-12, "cross_section_cm²": {"150 K": 3.2e-20, "450 K": 1e-18}, "its_activation_energy_near_300_K_eV": 0.09}}, "hole_capture": {"reaction": "C_O–C_O(-2) + h⁺ → C_O–C_O(-1)", "centre": "attractive", "energy_released_eV": {"HSE06": 3.96, "DD-r²SCAN": 4.4, "HISS": 4.69, "r²SCAN": 3.19}, "barrier_rests_on_an_extended_curve_in": "HSE06, DD-r²SCAN and HISS", "barrier_on_the_curves_eV": {"HSE06": "over 2.5", "DD-r²SCAN": "over 2.5", "HISS": "over 2.5"}, "Marcus's_barrier_eV": {"HSE06": "over 2.5", "DD-r²SCAN": "over 2.5", "HISS": "over 2.5", "r²SCAN": 1.69}, "emitted_light_eV": {"HSE06": 3.05, "DD-r²SCAN": 3.47, "HISS": 3.72, "r²SCAN": 2.34}, "its_width_at_0_K_eV": {"HSE06": 0.49, "DD-r²SCAN": 0.5, "HISS": 0.51, "r²SCAN": 0.48}, "absorbed_light_that_frees_the_carrier_eV": {"HSE06": 4.83, "DD-r²SCAN": 5.29, "HISS": 5.61, "r²SCAN": 3.99}, "doubts_on_the_cross_section": "In HSE06 the capture releases over three times its relaxation energy, where one vibration gives far too little, and other routes usually take over. An attractive centre often captures much faster through its hydrogen-like states.", "direct_multiphonon_cross_section_at_300_K_cm²": {"HSE06": "under 1e-24", "DD-r²SCAN": "under 1e-24", "HISS": "under 1e-24", "r²SCAN": "under 1e-24"}, "in_HSE06": {"coupling_eV_per_u½Å": 0.016, "coupling_taken_at": "C_O–C_O(-1)", "Sommerfeld_factor_at_300_K": 18.0}}, "agreement_between_methods": {"the_level_lies": {"in the gap's upper half": "HSE06, DD-r²SCAN, HISS and r²SCAN"}, "the_lower_barrier_on_the_curves_is": {"the electron's": "HSE06, DD-r²SCAN, HISS and r²SCAN"}, "the_electron's_capture_is": {"inverted": "HSE06, DD-r²SCAN, HISS and r²SCAN"}, "the_hole's_capture_is": {"inverted": "HSE06, DD-r²SCAN, HISS and r²SCAN"}, "range_of_λ_among_the_hybrids_as_percent_of_its_mean": 7}, "atoms_in_HSE06": {"orbital_that_takes_the_carrier": "By Löwdin's projections at x = 0.5 and one k-point, which can make like atoms differ, it has 26% on C2 (mostly p), 17% on Zr2 (mostly d), 14% on C1 (mostly p), 10% on Zr3 (mostly d) and 6% on Hf2 (mostly d), and 1% on the half of the atoms that is furthest from the defect.", "bonds_and_near_distances_that_change_most_Å_from_-1_to_-2": ["Zr3–C2 2.940 → 2.745", "Hf3–C2 3.288 → 3.116", "Zr2–O4 2.424 → 2.575", "Zr2–O3 2.251 → 2.390", "Zr3–C1 2.405 → 2.290", "Zr2–C2 2.257 → 2.146"], "columns": "atom | place at x = 0, in Å from the defect's middle | move to x = 1, in Å | moments at x = 0 and 1, in μB | Bader charges likewise", "nearest_atoms": ["C1 | 0.29 0.61 -0.24 | -0.01 0.09 -0.01 | 0.14 0.00 | -1.33 -1.48", "C2 | -0.29 -0.61 0.24 | -0.07 0.09 0.10 | 0.27 0.00 | -1.20 -1.39", "Zr1 | 1.69 -0.28 1.14 | -0.01 0.02 -0.07 | 0.04 0.00 | 2.49 2.47", "Hf1 | -0.99 -0.13 -1.81 | 0.03 0.00 0.03 | 0.04 0.00 | 2.57 2.56", "Zr2 | -1.17 -2.59 0.87 | 0.04 0.14 0.01 | 0.14 0.00 | 2.59 2.49", "Hf2 | 1.65 2.06 -1.49 | -0.03 -0.03 0.03 | 0.06 0.00 | 2.71 2.67", "Zr3 | -1.22 2.10 0.90 | 0.02 -0.07 -0.02 | 0.09 0.00 | 2.65 2.60", "O1 | 0.21 1.32 2.31 | 0.02 0.04 0.01 | 0.00 0.00 | -1.39 -1.38", "O2 | -2.40 0.86 -0.45 | -0.04 -0.01 -0.02 | 0.01 0.00 | -1.39 -1.39", "Hf3 | -0.85 -0.11 3.44 | 0.01 0.00 -0.05 | 0.03 0.00 | 2.76 2.73", "O3 | -2.25 -4.13 -0.37 | -0.02 -0.01 0.00 | 0.00 0.00 | -1.39 -1.40", "O4 | -2.47 -4.17 2.18 | -0.02 -0.03 0.03 | 0.00 0.00 | -1.38 -1.38"]}, "curves_in_HSE06": {"columns": "x | Q in u½Å | the cell's energy in eV above its own minimum, of C_O–C_O(-1) | of C_O–C_O(-2). Brackets mark a point that the curve leaves out, as one charge's electrons are changing their state there or before it, and a dash one that wasn't obtained.", "points": ["-2.08 | -4.85 | 2.551 | –", "-1.52 | -3.54 | 1.396 | (3.247)", "-0.99 | -2.31 | 0.598 | 2.165", "-0.48 | -1.11 | 0.138 | 1.231", "0.00 | 0.00 | 0.000 | 0.581", "0.25 | 0.58 | 0.039 | 0.331", "0.50 | 1.16 | 0.155 | 0.149", "0.75 | 1.75 | 0.351 | 0.038", "1.00 | 2.33 | 0.627 | 0.000", "1.48 | 3.46 | 1.394 | 0.147", "1.97 | 4.60 | 2.495 | 0.611", "2.46 | 5.73 | 3.916 | 1.413", "2.95 | 6.88 | (5.644) | 2.615"]}, "host_crystal": {"primitive_cell_Å": ["0.0000 5.0511 0.0000", "-0.0077 0.0000 5.0781", "5.2654 0.0000 -0.0080"], "supercell_matrix": [[-2, 1, -1], [1, -2, -1], [-1, -2, 1]], "nearest_image_Å": 12.5, "means_over_directions_in_r²SCAN": {"optical_permittivity": 4.88, "static_permittivity": 23.6, "mean_longitudinal_optical_phonon_meV": 83}, "masses_of_one_band_and_valley_in_HSE06": {"electron": {"density_of_states": 1.8, "harmonic_mean": 1.8}, "hole": {"density_of_states": 2.5, "harmonic_mean": 1.7}}}, "notes_on_the_results": {"notes_with_values_in_HSE06_unless_they_name_another_method": ["This C_O–C_O(-1) lies 0.06 eV above the lowest that was found at that charge, which lies on site 3 of O's 4 kinds (2 Hf and 2 Zr at a mean 2.19 Å in the crystal) and site 4 of O's 4 kinds (2 Hf and 2 Zr at a mean 2.19 Å in the crystal). The level between the two charges' lowest states, which needs a change of site, is at 4.02 eV from the valence band's edge.", "C_O–C_O(-1) is never the lowest charge (a negative U), by at least 0.06 eV: 0 and -2 are equal at 4.08 eV from the valence band's edge, though their lowest states and its own aren't all on one kind of site."]}, "run_times": ["HSE06 relaxation and search for lower electronic states in our DFT code, 3 runs (144 atoms): 28 to 36 s each on one H100.", "HSE06 in our DFT code: both charges' relaxations, the points of both curves, and the searches for lower electronic states (144 atoms): 251 s on one H100.", "HSE06 relaxation of the perfect supercell, and band edges in the primitive cell, in our DFT code (144 atoms): 24 s on one H200.", "HSE06 electron–phonon couplings with the band edges in our DFT code (144 atoms): 149 s on one H100.", "DD-r²SCAN in our DFT code: both charges' relaxations, the points of both curves, and the searches for lower electronic states (144 atoms): 262 s on one H100.", "DD-r²SCAN relaxation of the perfect supercell, and band edges in the primitive cell, in our DFT code (144 atoms): 24 s on one H200.", "HISS in our DFT code: both charges' relaxations, the points of both curves, and the searches for lower electronic states (144 atoms): 272 s on one H100.", "HISS relaxation of the perfect supercell, and band edges in the primitive cell, in our DFT code (144 atoms): 34 s on one H200.", "r²SCAN in our DFT code: both charges' relaxations, the points of both curves, and the searches for lower electronic states (144 atoms): 1,208 s on 32 vCPUs (AMD EPYC 9755).", "r²SCAN relaxation of the perfect supercell, and band edges in the primitive cell, in our DFT code (144 atoms): 17 s on 32 vCPUs (AMD EPYC)."]}